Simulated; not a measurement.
{"formula": "SrInAlGe2", "space_group": "P3m1", "property": "plasma frequency and Fermi velocity", "method": {"name": "r²SCAN", "program": "The DFT code and BoltzTraP2 26.3.1", "known_error": "In our tests on 28 metals, its plasma frequencies missed the measured ones by 13% in the median and were mostly too high, most of all in the magnets Fe and FeSn, at 1.7 and 2.6 times the measured."}, "notes": ["BoltzTraP2 interpolated the bands from 11058 irreducible k-points. The sums over the Fermi surface are at 300 K, without spin–orbit coupling. The plasma frequency is Drude's, unscreened. All electrons are taken to have one mean free path λ, which isn't calculated. Correlations that make electrons heavier are left out."], "caution": "Some of these results are doubtful; see the notes after them.", "structure": {"cell": {"a": 4.375, "c": 7.55}, "sites": [["Sr", "1a", 0, 0, 0], ["In", "1b", "1/3", "2/3", 0.3723], ["Al", "1c", "2/3", "1/3", 0.6337], ["Ge", "1b", "1/3", "2/3", 0.7392], ["Ge", "1c", "2/3", "1/3", 0.2648]], "relaxed_in": "r²SCAN", "starting_structure": "a calculated one from the Open Quantum Materials Database"}, "values": {"plasma_frequency_eV": 1.25, "rms_fermi_velocity_1e5_m_per_s": 4.69, "resistivity_times_mean_free_path_1e-16_ohm_m2": 169, "lowest_plasma_frequency_eV": 0.82, "highest_plasma_frequency_eV": 1.42, "resistivity_times_mean_free_path_along_best_axis_1e-16_ohm_m2": 141, "resistivity_times_mean_free_path_along_worst_axis_1e-16_ohm_m2": 282}, "ground_state": {"method": "r²SCAN", "program": "dft", "energy_above_hull_meV_per_atom": 36, "magnetic_order": "none"}, "notes_on_the_results": {"notes": ["The plasma frequency is 1.42 eV in the ab plane and 0.82 along c, with a root mean square of 1.25. On their own k-mesh, these sums have 0.068 states per eV and atom at the Fermi level.", "The resistivity times λ is 141 × 10⁻¹⁶ Ω m² in the ab plane and 282 along c, with a harmonic mean of 169.", "In this method it has few carriers, whose number rests on a slight overlap of the bands, so these figures are only rough."]}, "run_times": {"this_property": ["r²SCAN single point with band energies, 7 runs (5 atoms, 450 k-points): from 18 s (bands at 76 k-points) to 35 s (bands at 320 k-points) on 4 vCPUs (AMD EPYC), summing to 3.3 min.", "r²SCAN single point with band energies, 6 runs (5 atoms, 450 k-points): from 11 s (bands at 493 k-points) to 46 s (bands at 3,686 k-points) on 16 vCPUs (AMD EPYC), summing to 3.2 min.", "BoltzTraP2, band interpolation and Boltzmann transport, 4 runs (5 atoms, 4 bands): from 4 s (76 irreducible k-points) to 11 s (1,322 irreducible k-points) on 4 vCPUs (Intel Xeon), summing to 29 s.", "BoltzTraP2, band interpolation and Boltzmann transport, 2 runs (5 atoms, 4 bands): 59 s (3,961 irreducible k-points) and 9.9 min (11,058 irreducible k-points) on 32 vCPUs (AMD EPYC).", "Together these used 6.9 vCPU-hours."]}}